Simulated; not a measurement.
{"formula": "YTa2Pd9", "space_group": "P4/mmm", "property": "electric field gradients and quadrupole couplings", "method": {"name": "r²SCAN", "program": "our DFT code", "known_error": "In our tests on 74 crystals, none a known magnet or with a U, 83 quadrupole couplings lay typically 10% from the measured ones, but small ones can be far off, and in four salts with nearly degenerate d orbitals Fe's Mössbauer splittings were mostly 1.6 to 3 times too large."}, "notes": ["The gradients are for atoms at rest. Vzz is the tensor's principal value of largest size. A coupling is the size of eQVzz/h, for the isotope's tabulated quadrupole moment Q (Stone, IAEA, INDC(NDS)-0833, 2021). A site's number counts its element's sites in the structure's order.", "Spin–orbit coupling is left out, which can move the gradients at and beside Ta. In our tests it moved some heavy elements' by next to nothing, and Bi's in Bi₂Se₃ by over half.", "The gradients are those of the magnetic state, whose order, uneven filling of the orbitals or slight distortion can give a site a gradient or an asymmetry that the structure's symmetry forbids. Where it makes a site's atoms differ, the largest is given. An NQR line leaves out the hyperfine field of that order, which would split it."], "caution": "Some of these results are doubtful; see the notes after them.", "structure": {"cell": {"a": 3.979, "c": 12.014}, "sites": [["Y", "1a", 0, 0, 0], ["Ta", "2g", 0, 0, 0.3334], ["Pd", "1c", 0.5, 0.5, 0], ["Pd", "2e", 0, 0.5, 0.5], ["Pd", "2h", 0.5, 0.5, 0.3409], ["Pd", "4i", 0, 0.5, 0.1798]], "relaxed_in": "r²SCAN", "starting_structure": "a calculated one from the Alexandria database"}, "values": {"sites": {"Y": {"Vzz_1e21_V_per_m2": -0.41, "asymmetry": 0.0}, "Ta": {"Vzz_1e21_V_per_m2": 2.15, "asymmetry": 0.0, "isotope": "181Ta", "quadrupole_coupling_size_MHz": 164, "highest_NQR_line_MHz": 35.2}, "Pd1": {"Vzz_1e21_V_per_m2": -11.6, "asymmetry": 0.0, "Vzz_axis": "along c", "isotope": "105Pd", "quadrupole_coupling_size_MHz": 185, "highest_NQR_line_MHz": 55.4}, "Pd2": {"Vzz_1e21_V_per_m2": -6.46, "asymmetry": 0.54, "Vzz_axis": "at right angles to c", "isotope": "105Pd", "quadrupole_coupling_size_MHz": 103, "highest_NQR_line_MHz": 29.4}, "Pd3": {"Vzz_1e21_V_per_m2": -5.76, "asymmetry": 0.0, "Vzz_axis": "along c", "isotope": "105Pd", "quadrupole_coupling_size_MHz": 91.9, "highest_NQR_line_MHz": 27.6}, "Pd4": {"Vzz_1e21_V_per_m2": -8.84, "asymmetry": 0.16, "Vzz_axis": "at right angles to c", "isotope": "105Pd", "quadrupole_coupling_size_MHz": 141, "highest_NQR_line_MHz": 42.1}}}, "ground_state": {"method": "r²SCAN", "program": "our DFT code", "energy_above_hull_meV_per_atom": 77, "magnetic_order": "ferromagnetic", "kind_of_order_is_decided_in_this_method": false}, "notes_on_the_results": {"notes": ["By Löwdin's projections, Pd1's d orbitals hold 9.34 electrons, and dxy + dx²−y² − (dxz + dyz)/2 − dz² is −0.01, with z along the axis of Vzz; Pd2's d orbitals hold 9.24 electrons, and dxy + dx²−y² − (dxz + dyz)/2 − dz² is −0.08, with z along the axis of Vzz; Pd4's d orbitals hold 9.27 electrons, and dxy + dx²−y² − (dxz + dyz)/2 − dz² is −0.07, with z along the axis of Vzz. These counts move charge from anions to cations, so they compare only between sites with like neighbours, and to about 0.03 electron. A positive imbalance makes Vzz more positive, but uneven p orbitals, which aren't counted, often outweigh it.", "The gradient at Pd1, Pd2, Pd3 and Pd4 is what is left of large parts that cancel. In our repeats of gradients over 0.3 × 10²¹ V/m² that passed our other checks, our DFT code's and VASP's sizes differed by over a quarter at 3 of 36 sites of Pd and 12 of 55 of Pt.", "At Y and Ta, a coarser mesh of k-points may change the gradient by up to a quarter, or by 0.04 × 10²¹ V/m² where it is small.", "The remaining notes are on the crystal's structure and ground state.", "The magnetic order is undecided, since the lowest states are too close to rank with confidence. DFT often gives a metal weak moments that the real one lacks, so this one's may not be real."]}, "run_times": {"this_property": ["Our DFT code, r²SCAN single point with electric field gradients, 2 runs (12 atoms, spin-polarised): 35 s (486 k-points) and 53 s (972 k-points) on 16 vCPUs (Intel Xeon).", "Our DFT code, r²SCAN single point (12 atoms, 486 k-points, spin-polarised): 35 s on 16 vCPUs (Intel Xeon).", "Together these used 33 vCPU-minutes."]}}